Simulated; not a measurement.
{"material": "amorphous SiO₂/largely crystalline HfO₂ with an oxide layer of 50% Ca and 50% Na", "family": "dipole layers between amorphous silica and largely crystalline hafnia", "design": {"dopant": "Na", "codopant": "Ca", "share": 50}, "added_cations_1e14_per_cm2": {"Ca": 3.63, "Na": 3.63}, "method": "Learned potentials made this structure. NEP89 quenched the two films, and PET-MAD relaxed them, and then, with every mass set to 25 u, melted the middle of the stack at 5000 K, held it at 3200 K for 4.5 ps, cooled it to 1400 K in 9 ps and then to 100 K, and relaxed it. r²SCAN at 500 eV (PAW, Γ point, dipole correction) then relaxed it for up to 12 steps, towards 0.12 eV/Å. Atoms tagged 0 stayed where the potentials put them, and those tagged 2 moved as one body. The undoped stacks' and crystalline oxides' values were calculated beforehand in the DFT code, with the same PAW files. A threshold shift is the vacuum step of a blank, which is the same stack with a layer of HfO₂, less this stack's.", "check_against_measurements": "This method missed its check: for six elements, differences between mean shifts were 0.32 V off, where 0.25 was allowed and predicting no change gives 0.44. That supports a large change's direction, and not its size. The other quantities are unchecked. No measured shift was compared for Ca. No measured shift was compared for Na.", "limits": "There is no silicon channel, gate metal or fixed charge, and the layer was put at the interface by hand. The potentials have no explicit long-range electrostatics. PET-MAD's energies favour large dipoles more than r²SCAN's do, so it probably exaggerates differences between layers. The slab's free faces can set its gap. The melt's height is fixed by an assumed volume for each oxide, which the added thickness mostly repeats.", "note": "This is one small glass. Its step scatters from glass to glass by 0.6 to 1.2 V, depending on the layer, so only the mean of many is a prediction. A state's shares are as the DFT code divides it among the atoms, and another division would give other shares.", "zero_of_the_shifts": "The blank only adds HfO₂ to HfO₂, which should shift nothing, yet its vacuum step lies 0.26 ± 0.05 V from that of the stack with no layer, for an unknown cause. So the zero of these shifts is unsure by about that much, and those from the blank were mostly more negative than the measured ones.", "threshold_shift_of_all_cells_V": {"mean": -1.185, "standard_error": 0.087, "cells": 128, "mean_from_the_stack_with_no_layer": -0.92}, "r2SCAN": {"vacuum_step_hafnia_less_silica_eV": -1.387, "slab_gap_eV": 3.543, "highest_filled_state_shares": {"O": 0.94, "Si": 0.04, "Hf": 0.0, "Ca": 0.02, "Na": 0.0}, "lowest_empty_state_shares": {"O": 0.4, "Si": 0.0, "Hf": 0.6, "Ca": 0.0, "Na": 0.0}, "threshold_shift_V": -0.221, "largest_force_left_eV_per_angstrom": 0.092, "dopants": {"Ca": {"effective_coordination_number": 4.32, "oxygen_bond_angstrom": 2.336, "share_of_its_oxygens_on_Si": 0.59, "share_of_its_oxygens_on_Hf": 0.47}, "Na": {"effective_coordination_number": 4.15, "oxygen_bond_angstrom": 2.37, "share_of_its_oxygens_on_Si": 0.67, "share_of_its_oxygens_on_Hf": 0.4}}, "Si_O_Si_bridges": 44, "oxygens_on_one_Si": 8, "O_O_bonds": 0}, "structure_from_the_learned_potentials": {"cell_angstrom": [10.5, 10.5, 28.0], "elements": "O O O Si O Si O Si O O O Si Si O Si O Si O O Si O O O Si Si O O O Si Si O Si O Si O Si O Si O Si O O Si O Si O O O O Si O O O O O O O O O O Si O Si O Si O O O O O Si O Hf Hf O Hf O O O O O O Hf O Hf Hf O Hf O Hf O O O O O Hf Hf Hf O O Hf O Hf O O O O Hf Hf O O O Hf O O O Hf O O Hf O O O Hf O O O O O O Hf O Hf O O O Hf O O Hf O O Hf O Ca Na O Na O Ca Na O O Ca Na O Ca O", "tags": "11101001101000111110100100000011100101010110010010110101001111001000111022211212212212111122111211121212112121212212112221222121211121221212122111111111111111", "positions_angstrom": [[2.488, 5.844, 9.812], [4.2, 1.91, 11.937], [4.347, 0.38, 9.724], [3.048, 6.274, 8.406], [6.662, 7.824, 12.402], [3.704, 4.766, 5.941], [3.866, 1.414, 7.452], [4.075, 0.408, 11.334], [0.885, 8.372, 12.358], [5.513, 8.206, 5.326], [5.816, 7.538, 14.974], [8.765, 9.824, 6.259], [5.03, 0.634, 8.268], [2.208, 0.648, 5.502], [1.268, 9.695, 11.576], [5.266, 9.983, 11.924], [5.644, 7.335, 8.978], [10.39, 0.217, 11.657], [8.471, 1.426, 9.83], [8.962, 6.721, 6.45], [8.481, 8.33, 14.2], [8.94, 5.704, 7.73], [10.147, 10.12, 5.415], [4.897, 5.599, 11.36], [7.987, 1.631, 8.246], [7.657, 6.452, 5.48], [0.04, 3.918, 8.887], [5.44, 9.821, 7.377], [5.764, 9.775, 5.77], [8.961, 4.293, 8.526], [2.649, 10.455, 12.026], [6.465, 9.06, 11.376], [0.615, 1.35, 9.174], [3.611, 1.467, 5.851], [2.461, 5.691, 5.338], [7.121, 7.568, 14.0], [8.666, 0.412, 7.449], [9.154, 4.263, 11.491], [1.766, 6.825, 7.585], [0.657, 10.227, 8.973], [6.324, 6.992, 7.524], [8.341, 4.439, 10.049], [3.323, 3.277, 11.583], [6.371, 1.542, 8.318], [6.106, 6.777, 5.918], [10.24, 3.038, 11.289], [8.414, 3.063, 7.596], [5.112, 5.533, 5.515], [1.642, 9.482, 10.001], [1.471, 6.856, 5.976], [6.28, 8.611, 9.816], [9.688, 9.644, 9.461], [4.819, 0.511, 5.174], [4.368, 4.188, 10.776], [8.879, 8.308, 6.855], [5.786, 6.176, 10.121], [3.632, 4.993, 7.562], [3.628, 3.132, 5.529], [3.899, 6.552, 12.188], [9.91, 5.587, 12.009], [9.083, 0.123, 10.615], [7.68, 5.974, 14.017], [1.202, 9.896, 5.921], [1.726, 8.403, 5.441], [7.004, 4.564, 13.589], [1.096, 9.805, 7.525], [4.09, 7.516, 8.605], [7.354, 10.024, 5.442], [8.134, 3.73, 12.717], [2.161, 2.889, 10.497], [0.665, 2.809, 9.922], [10.402, 6.494, 5.708], [4.205, 9.407, 22.392], [9.462, 9.402, 22.404], [5.352, 0.654, 22.826], [3.092, 9.427, 18.601], [1.91, 4.131, 19.109], [0.425, 2.402, 21.007], [1.463, 9.477, 17.318], [5.677, 5.906, 21.006], [5.348, 4.157, 22.821], [2.006, 5.874, 17.114], [4.201, 5.904, 22.391], [8.208, 2.403, 20.821], [5.659, 0.554, 17.079], [1.543, 0.654, 21.289], [7.327, 4.151, 19.045], [0.658, 7.468, 17.406], [1.948, 2.377, 17.013], [8.297, 6.075, 18.682], [0.428, 9.404, 21.008], [8.203, 5.906, 20.82], [1.784, 0.761, 19.158], [9.422, 7.923, 18.395], [4.534, 4.164, 18.859], [1.537, 7.653, 21.285], [5.874, 4.111, 17.292], [3.243, 2.396, 18.634], [6.969, 7.643, 19.177], [2.911, 0.659, 22.764], [0.539, 0.872, 17.303], [0.105, 7.649, 22.819], [3.29, 5.823, 18.66], [5.347, 7.655, 22.822], [4.633, 2.48, 16.978], [6.966, 0.654, 19.163], [8.166, 0.655, 22.782], [5.668, 7.659, 17.115], [4.202, 2.404, 22.393], [4.257, 0.627, 18.747], [2.95, 5.901, 20.802], [6.965, 9.326, 17.139], [1.539, 4.152, 21.286], [2.956, 9.415, 20.804], [4.394, 9.368, 16.928], [5.683, 9.407, 21.012], [8.328, 2.229, 18.739], [6.442, 3.78, 14.87], [2.908, 4.156, 22.76], [9.459, 2.4, 22.403], [0.422, 5.901, 21.003], [9.429, 0.406, 18.462], [8.162, 7.655, 22.777], [6.793, 4.155, 21.303], [0.104, 4.151, 22.821], [7.202, 2.354, 17.128], [2.955, 2.402, 20.803], [9.985, 5.596, 17.762], [2.908, 7.656, 22.754], [10.008, 2.78, 17.884], [8.125, 9.4, 18.74], [0.498, 7.569, 15.525], [9.457, 5.9, 22.402], [6.081, 0.745, 15.221], [8.161, 4.154, 22.777], [8.211, 9.412, 20.821], [0.783, 4.161, 17.088], [0.109, 0.652, 22.824], [1.852, 7.606, 19.163], [6.797, 0.656, 21.306], [4.607, 5.716, 16.751], [5.682, 2.405, 21.013], [6.792, 7.656, 21.304], [7.071, 5.97, 17.149], [9.905, 6.126, 14.41], [10.375, 9.41, 14.491], [7.895, 9.878, 11.423], [9.169, 7.797, 11.849], [2.787, 3.918, 12.957], [4.166, 5.864, 14.358], [4.64, 2.172, 14.355], [10.146, 0.913, 15.557], [5.779, 5.023, 12.661], [1.709, 6.291, 11.669], [0.898, 2.741, 13.757], [4.321, 7.589, 18.664], [8.018, 1.754, 15.092], [0.244, 4.245, 15.241]]}, "structure_after_r2SCAN": {"cell_angstrom": [10.5, 10.5, 28.0], "elements": "O O O Si O Si O Si O O O Si Si O Si O Si O O Si O O O Si Si O O O Si Si O Si O Si O Si O Si O Si O O Si O Si O O O O Si O O O O O O O O O O Si O Si O Si O O O O O Si O Hf Hf O Hf O O O O O O Hf O Hf Hf O Hf O Hf O O O O O Hf Hf Hf O O Hf O Hf O O O O Hf Hf O O O Hf O O O Hf O O Hf O O O Hf O O O O O O Hf O Hf O O O Hf O O Hf O O Hf O Ca Na O Na O Ca Na O O Ca Na O Ca O", "tags": "11101001101000111110100100000011100101010110010010110101001111001000111022211212212212111122111211121212112121212212112221222121211121221212122111111111111111", "positions_angstrom": [[2.49, 5.838, 9.817], [4.294, 1.932, 11.838], [4.371, 0.343, 9.713], [3.048, 6.274, 8.406], [6.91, 7.791, 12.164], [3.704, 4.766, 5.941], [3.866, 1.414, 7.452], [4.13, 0.4, 11.316], [0.994, 8.357, 12.149], [5.513, 8.206, 5.326], [6.185, 7.368, 14.656], [8.765, 9.824, 6.259], [5.03, 0.634, 8.268], [2.208, 0.648, 5.502], [1.349, 9.742, 11.51], [5.297, 9.934, 11.908], [5.655, 7.363, 8.96], [10.455, 0.256, 11.628], [8.513, 1.451, 9.809], [8.962, 6.721, 6.45], [8.871, 8.006, 13.96], [8.94, 5.704, 7.73], [10.147, 10.12, 5.415], [5.029, 5.506, 11.248], [7.987, 1.631, 8.246], [7.657, 6.452, 5.48], [0.04, 3.918, 8.887], [5.44, 9.821, 7.377], [5.764, 9.775, 5.77], [8.961, 4.293, 8.526], [2.698, 10.514, 12.047], [6.543, 9.096, 11.295], [0.58, 1.376, 9.02], [3.611, 1.467, 5.851], [2.461, 5.691, 5.338], [7.454, 7.391, 13.665], [8.666, 0.412, 7.449], [9.34, 4.158, 11.403], [1.766, 6.825, 7.585], [0.679, 10.265, 8.947], [6.324, 6.992, 7.524], [8.396, 4.411, 10.059], [3.415, 3.278, 11.341], [6.371, 1.542, 8.318], [6.106, 6.777, 5.918], [10.423, 2.942, 11.203], [8.414, 3.063, 7.596], [5.112, 5.533, 5.515], [1.757, 9.646, 9.946], [1.471, 6.856, 5.976], [6.3, 8.666, 9.742], [9.746, 9.638, 9.48], [4.819, 0.511, 5.174], [4.468, 4.167, 10.521], [8.879, 8.308, 6.855], [5.901, 6.183, 10.051], [3.632, 4.993, 7.562], [3.628, 3.132, 5.529], [4.126, 6.498, 12.126], [10.09, 5.461, 11.938], [9.137, 0.16, 10.596], [7.88, 5.789, 13.543], [1.202, 9.896, 5.921], [1.726, 8.403, 5.441], [7.169, 4.376, 13.308], [1.096, 9.805, 7.525], [4.09, 7.516, 8.605], [7.354, 10.024, 5.442], [8.324, 3.481, 12.546], [2.31, 2.768, 10.243], [0.768, 2.789, 9.797], [10.402, 6.494, 5.708], [5.026, 9.1, 21.764], [10.282, 9.096, 21.776], [6.172, 0.347, 22.198], [3.862, 9.155, 18.005], [2.696, 3.85, 18.473], [1.246, 2.095, 20.379], [2.239, 9.146, 16.628], [6.498, 5.599, 20.378], [6.168, 3.85, 22.193], [2.871, 5.522, 16.366], [5.022, 5.597, 21.763], [9.028, 2.096, 20.193], [6.472, 0.268, 16.544], [2.363, 0.347, 20.661], [8.146, 3.866, 18.427], [1.483, 7.15, 16.728], [2.759, 2.084, 16.327], [9.13, 5.771, 18.045], [1.249, 9.097, 20.38], [9.023, 5.599, 20.192], [2.57, 0.438, 18.512], [10.191, 7.638, 17.566], [5.301, 3.838, 18.33], [2.358, 7.346, 20.657], [6.676, 3.813, 16.753], [4.036, 2.104, 18.029], [7.797, 7.327, 18.549], [3.732, 0.352, 22.136], [1.343, 0.574, 16.658], [0.925, 7.342, 22.191], [4.078, 5.507, 18.065], [6.168, 7.348, 22.194], [5.438, 2.167, 16.479], [7.79, 0.359, 18.54], [8.986, 0.348, 22.154], [6.445, 7.4, 16.711], [5.023, 2.097, 21.765], [5.048, 0.34, 18.207], [3.771, 5.594, 20.174], [7.747, 9.056, 16.571], [2.359, 3.845, 20.658], [3.777, 9.108, 20.176], [5.175, 9.096, 16.43], [6.503, 9.1, 20.384], [9.162, 1.923, 18.119], [6.801, 3.597, 14.644], [3.728, 3.849, 22.132], [10.28, 2.093, 21.775], [1.243, 5.594, 20.375], [10.237, 0.096, 17.806], [8.983, 7.348, 22.149], [7.614, 3.848, 20.675], [0.925, 3.844, 22.193], [8.052, 2.086, 16.517], [3.776, 2.095, 20.175], [10.87, 5.314, 17.23], [3.729, 7.349, 22.126], [10.909, 2.451, 17.418], [8.96, 9.108, 18.11], [1.276, 7.012, 14.818], [10.277, 5.594, 21.774], [6.825, 0.509, 14.679], [8.982, 3.847, 22.149], [9.032, 9.105, 20.193], [1.536, 3.823, 16.456], [0.929, 0.344, 22.196], [2.606, 7.263, 18.502], [7.618, 0.349, 20.678], [5.437, 5.498, 16.418], [6.502, 2.098, 20.385], [7.613, 7.348, 20.676], [7.982, 5.672, 16.466], [10.015, 5.762, 14.348], [10.801, 8.991, 14.208], [7.915, 9.987, 11.391], [9.395, 7.623, 11.488], [2.78, 3.984, 12.622], [4.232, 5.978, 14.332], [5.153, 1.917, 14.11], [10.873, 0.635, 14.974], [5.862, 4.731, 12.475], [1.877, 6.213, 11.8], [1.296, 2.311, 13.326], [5.079, 7.34, 18.206], [8.733, 1.572, 14.416], [0.517, 3.796, 14.831]]}, "run_times": ["melt and quench of 2 cells with the learned potential PET-MAD, 64 runs (158 atoms): 2,185 to 5,118 s each on 4 vCPUs (AMD EPYC, Intel Xeon).", "r²SCAN relaxation, 128 runs (158 atoms): 114 to 1,376 s each on 16 vCPUs (AMD EPYC, Intel Xeon).", "HSE06 single point, 4 runs (158 atoms): 381 to 628 s each on 16 vCPUs (AMD EPYC)."]}